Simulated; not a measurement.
{"material": "amorphous Al₆₁Ti₁₇Zr₁₅Si₇ oxide", "family": "amorphous high-κ oxides", "design": {"base": "Al", "second": "Ti", "second_percent": 17, "third": "Si", "third_percent": 7, "fourth": "Zr", "fourth_percent": 15, "nitrogen": 0}, "nominal_atomic_percent": {"Al": 22.63, "O": 62.89, "Si": 2.6, "Ti": 6.31, "Zr": 5.57}, "method": "One cell of this glass, which learned potentials quenched from the melt and DFT then relaxed. One cell's values scatter about the glass's. Springs kept the hot anions from pairing. So fast a quench leaves more disorder than a real glass has, and the composition may really crystallise or unmix. VASP then calculated the cells in r²SCAN+rVV10 at one k-point, without spin. A cell counts as relaxed if no force is over 0.15 eV/Å. A learned potential proposes how the ions follow a strain or a field, and directions in which it slides are pinned. That can leave one cell's modulus a fifth too high. The moduli are Voigt's averages, an upper bound. Neighbours are counted within 1.32 times the cation's usual distance to its three nearest anions, and their means are over the cations. The mean bond length averages each kind of bond's median. The formation energy is from the elements' crystals and molecules, whose runs had their own cutoff and k-meshes, with no correction. The electrons' responses are plain r²SCAN's. The spectrum is of independent electrons on a finer mesh, with the empty bands raised by HSE06's shift. Tauc's line is fitted where α is 30,000 to 200,000 per cm, and no gap is given where it ends well below the cells' lowest transitions. The index is at 633 nm, from ε∞ in a finite field, with that spectrum's dispersion.", "check_against_measurements": {"summary": "Against measurements on dense films and bulk glasses of oxides and oxynitrides, this method's mean error, and its root-mean-square error in a change, were: density 1% low and 5% (45 cases); Young's modulus 18% low and 21% (29 cases); index 1% high and 3% (34 cases); dielectric constant κ 3% low and 37% (76 cases); Tauc gap 13% low and 23% (31 cases, and 1 with no value). Over amorphous materials of all sorts, they were 1% high and 2% for 50 bond lengths, and 1% high and 13% for 53 coordination numbers. No formation energy or thermal conductivity was compared.", "properties": {"density": {"bar": "met", "least_change_taken_as_resolved": "12%"}, "Young's modulus": {"bar": "missed, with an error in a change of 21% (23% among films), against a bar of 11% and 64% for predicting no change", "least_change_taken_as_resolved": "26%"}, "refractive index": {"bar": "missed, with an error in a change of 4.1% among films, against a bar of 3.5% and 19% for predicting no change", "least_change_taken_as_resolved": "7%"}, "dielectric constant κ": {"bar": "missed, with an error in a change of 37% (45% among films), against a bar of 15% and 90% for predicting no change", "least_change_taken_as_resolved": "57%"}, "Tauc gap": {"bar": "missed, with an error in a change of 23%, against a bar of 9% and 39% for predicting no change", "least_change_taken_as_resolved": "26%"}, "mean bond length": {"bar": "missed, with an error in a change of 2.7% among films, against a bar of 2% and 22% for predicting no change", "least_change_taken_as_resolved": "4%"}, "mean coordination number": {"bar": "missed, with an error in a change of 13% (15% among films), against a bar of 10% and 69% for predicting no change", "least_change_taken_as_resolved": "17%"}}}, "atoms_in_the_cell": {"Al": 22, "O": 61, "Si": 2, "Ti": 6, "Zr": 6}, "density_g_per_cm3": 3.809, "youngs_modulus_gpa": 144.911, "mean_coordination": 5.139, "mean_bond_length_angstrom": 1.902, "formation_energy_ev_per_atom": -3.293, "bulk_modulus_gpa": 133.687, "shear_modulus_gpa": 54.918, "failures": [], "structure_from_the_learned_potential": {"cubic_cell_side_angstrom": 10.237, "positions_angstrom": {"Al": [[1.495, 0.652, 7.546], [0.469, 2.809, 2.507], [9.992, 7.342, 9.108], [1.258, 4.672, 5.213], [4.652, 0.121, 0.151], [3.706, 5.185, 4.174], [5.132, 8.929, 2.566], [10.163, 7.947, 4.591], [8.891, 4.846, 4.025], [6.267, 6.862, 5.03], [3.887, 10.134, 7.396], [4.377, 5.405, 0.771], [2.74, 7.065, 1.992], [3.835, 2.472, 5.718], [0.172, 5.564, 1.319], [4.943, 1.371, 3.284], [8.095, 8.415, 7.187], [7.379, 2.815, 5.242], [3.102, 7.804, 9.115], [9.462, 10.161, 2.475], [9.154, 5.546, 6.66], [0.632, 9.514, 10.145]], "O": [[3.439, 4.043, 0.044], [0.924, 3.968, 1.232], [6.081, 7.616, 3.279], [3.398, 1.296, 4.228], [2.197, 9.295, 7.094], [9.295, 7.128, 7.51], [5.155, 4.226, 3.883], [3.925, 9.381, 9.046], [8.023, 10.024, 1.438], [9.623, 5.952, 10.036], [4.555, 6.419, 5.283], [7.812, 10.163, 7.272], [7.505, 2.5, 7.026], [1.848, 1.823, 1.918], [2.852, 3.81, 5.075], [0.495, 4.565, 6.814], [7.045, 8.297, 5.739], [5.51, 8.826, 0.857], [1.079, 6.887, 1.898], [8.445, 4.694, 8.2], [8.164, 1.119, 4.949], [4.473, 9.219, 5.923], [8.543, 4.131, 5.671], [6.015, 4.926, 1.467], [3.498, 6.899, 7.63], [5.636, 2.061, 5.046], [2.192, 6.131, 4.776], [4.518, 3.771, 7.206], [6.547, 5.966, 6.696], [7.485, 7.096, 0.855], [3.82, 1.702, 9.754], [7.01, 8.128, 8.629], [5.891, 2.373, 2.117], [3.55, 6.947, 0.36], [0.267, 3.873, 3.912], [1.31, 0.617, 9.296], [7.485, 5.989, 4.155], [5.423, 0.825, 7.401], [9.368, 1.731, 2.068], [8.303, 3.76, 0.78], [8.685, 1.729, 9.24], [1.372, 8.011, 9.406], [3.571, 5.588, 2.433], [9.548, 9.141, 5.827], [0.098, 1.327, 6.62], [9.07, 8.47, 3.263], [5.355, 5.343, 9.222], [2.98, 1.457, 6.968], [6.344, 2.954, 9.494], [5.872, 10.145, 3.646], [1.535, 8.688, 4.481], [9.83, 6.266, 5.068], [7.604, 3.534, 3.506], [9.277, 8.868, 9.678], [6.389, 0.491, 9.917], [1.013, 3.064, 8.988], [3.435, 8.421, 2.917], [0.769, 9.687, 1.648], [0.241, 0.581, 3.992], [9.045, 5.671, 2.434], [4.101, 0.363, 1.9]], "Si": [[6.194, 3.894, 2.736], [9.61, 0.481, 5.388]], "Ti": [[7.833, 7.145, 2.69], [2.031, 2.672, 0.149], [4.979, 5.629, 7.375], [7.08, 1.271, 8.249], [4.655, 3.212, 9.045], [7.229, 8.801, 0.022]], "Zr": [[7.561, 5.172, 10.001], [2.248, 0.021, 3.069], [6.311, 10.211, 5.649], [7.713, 1.825, 0.848], [2.951, 7.838, 5.705], [9.559, 3.08, 7.828]]}}, "structure_relaxed_by_dft": {"cubic_cell_side_angstrom": 10.236, "positions_angstrom": {"Al": [[1.502, 0.673, 7.544], [0.467, 2.817, 2.499], [9.999, 7.347, 9.1], [1.256, 4.667, 5.215], [4.655, 0.118, 0.149], [3.705, 5.186, 4.191], [5.135, 8.928, 2.561], [10.161, 7.942, 4.589], [8.884, 4.845, 4.025], [6.266, 6.862, 5.028], [3.89, 10.131, 7.397], [4.377, 5.4, 0.776], [2.745, 7.057, 2.009], [3.839, 2.474, 5.712], [0.167, 5.573, 1.316], [4.933, 1.367, 3.28], [8.112, 8.43, 7.178], [7.377, 2.808, 5.236], [3.11, 7.794, 9.126], [9.468, 10.15, 2.472], [9.141, 5.545, 6.66], [0.632, 9.524, 10.132]], "O": [[3.449, 4.032, 0.051], [0.9, 3.967, 1.212], [6.089, 7.621, 3.281], [3.393, 1.29, 4.232], [2.197, 9.316, 7.077], [9.296, 7.127, 7.506], [5.166, 4.239, 3.91], [3.924, 9.377, 9.049], [8.029, 10.01, 1.436], [9.615, 5.97, 10.039], [4.554, 6.433, 5.281], [7.812, 10.173, 7.261], [7.495, 2.492, 7.02], [1.856, 1.835, 1.927], [2.848, 3.806, 5.074], [0.487, 4.563, 6.813], [7.047, 8.294, 5.737], [5.52, 8.821, 0.854], [1.083, 6.886, 1.903], [8.442, 4.691, 8.204], [8.165, 1.121, 4.941], [4.481, 9.214, 5.927], [8.526, 4.134, 5.669], [6.008, 4.929, 1.472], [3.51, 6.9, 7.639], [5.63, 2.055, 5.053], [2.188, 6.13, 4.793], [4.519, 3.779, 7.203], [6.554, 5.955, 6.684], [7.49, 7.1, 0.855], [3.808, 1.693, 9.758], [7.025, 8.115, 8.622], [5.874, 2.38, 2.123], [3.549, 6.943, 0.373], [0.264, 3.87, 3.913], [1.307, 0.634, 9.294], [7.468, 5.976, 4.139], [5.426, 0.816, 7.412], [9.374, 1.724, 2.067], [8.286, 3.763, 0.779], [8.678, 1.725, 9.253], [1.377, 8.021, 9.397], [3.571, 5.577, 2.444], [9.547, 9.133, 5.83], [0.1, 1.33, 6.618], [9.076, 8.468, 3.262], [5.364, 5.355, 9.225], [2.994, 1.467, 6.975], [6.328, 2.946, 9.482], [5.868, 10.145, 3.644], [1.536, 8.676, 4.47], [9.816, 6.263, 5.065], [7.609, 3.524, 3.496], [9.28, 8.88, 9.652], [6.389, 0.493, 9.925], [1.023, 3.076, 8.974], [3.445, 8.414, 2.923], [0.777, 9.689, 1.635], [0.243, 0.57, 3.99], [9.045, 5.672, 2.436], [4.099, 0.352, 1.893]], "Si": [[6.19, 3.9, 2.747], [9.608, 0.479, 5.389]], "Ti": [[7.83, 7.144, 2.686], [2.029, 2.661, 0.146], [4.988, 5.63, 7.382], [7.086, 1.281, 8.26], [4.642, 3.196, 9.036], [7.237, 8.808, 0.014]], "Zr": [[7.552, 5.186, 10.001], [2.242, 0.017, 3.07], [6.305, 10.207, 5.655], [7.71, 1.829, 0.869], [2.949, 7.841, 5.712], [9.562, 3.083, 7.827]]}}, "run_times": ["melt and quench on the learned potential PET-MAD-S 1.6 (with VASP's single points, to correct its pressure), 6 runs (97 to 100 atoms): 2,887 to 11,517 s each on 4 vCPUs (AMD EPYC, Intel Xeon).", "r²SCAN+rVV10 relaxation in VASP, 6 runs (97 to 100 atoms): 304 to 870 s each on 16 vCPUs (AMD EPYC, Intel Xeon).", "r²SCAN response to a field in VASP, 4 runs (97 to 100 atoms): 552 to 1,126 s each on 16 vCPUs (AMD EPYC, Intel Xeon).", "r²SCAN+rVV10 force constants in VASP, 4 runs (97 to 100 atoms): 530 to 852 s each on 16 vCPUs (AMD EPYC).", "r²SCAN+rVV10 elastic constants in VASP, 6 runs (97 to 100 atoms): 561 to 1,998 s each on 16 vCPUs (AMD EPYC, Intel Xeon).", "HSE06 levels in VASP, 4 runs (97 to 100 atoms): 110 to 210 s each on 16 vCPUs (AMD EPYC, Intel Xeon).", "r²SCAN optical spectrum in VASP, 4 runs (97 to 100 atoms): 545 to 1,011 s each on 16 vCPUs (AMD EPYC, Intel Xeon)."]}